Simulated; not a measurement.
{"formula": "CaCuTeF", "space_group": "P4/nmm", "property": "effective masses", "method": {"name": "r²SCAN without spin–orbit coupling or phonons, as the bare bands' conductivity masses, averaged over each edge's carriers at 300 K", "program": "The DFT code and BoltzTraP2 26.3.1", "known_error": "In our tests against HSE06 with spin–orbit coupling, r²SCAN's mean masses were 8% off for the electrons of 12 semiconductors and 13% off for the holes of nine, which were mostly too light."}, "notes": ["A carrier's mass is the harmonic mean over directions.", "The distance to the next band is the least at one k-point, among the states within 0.1 eV of the edge.", "Spin–orbit coupling on its heavy atoms can change the masses markedly.", "Spin–orbit coupling splits a degenerate valence top, and can make the holes' density-of-states mass lighter.", "Values are capped at 50 mₑ. A heavier mass is only rough, and the interpolation's noise can make it far too light.", "Coordinates of k are in the reciprocal axes of the conventional cell.", "The remaining notes are on the crystal's structure and ground state.", "r²SCAN puts Cu's and Ag's filled d levels too high, so such a compound's gap is typically 0.6 to 1.1 eV too narrow, and can close.", "With spin–orbit coupling a gap in r²SCAN is usually too narrow, so it needn't be nearer the real one than the gap without."], "caution": "Some of these results are doubtful; see the notes after them.", "values": {"electron_mass_mₑ": 1.1, "electron_masses_by_direction_mₑ": {"in the ab plane": 1.2, "along c": 0.99}, "electron_density_of_states_mass_mₑ": 3.7, "effective_density_of_conduction_states_at_300_K_per_cm3": 1.8e+20, "conduction_bottom_at": "near k = (0.38, 0, 0.5)", "distance_to_the_next_conduction_band_eV": 0.0, "hole_mass_mₑ": 0.72, "hole_masses_by_direction_mₑ": {"in the ab plane": 0.48, "along c": "over 50"}, "hole_density_of_states_mass_mₑ": 5.0, "effective_density_of_valence_states_at_300_K_per_cm3": 2.8e+20, "valence_top_at": "Γ", "distance_to_the_next_valence_band_eV": 0.0}, "structure": {"origin_choice": 2, "cell": {"a": 4.064, "c": 9.116}, "sites": [["Ca", "2c", 0.25, 0.25, 0.364], ["Cu", "2a", 0.75, 0.25, 0], ["Te", "2c", 0.25, 0.25, 0.8142], ["F", "2b", 0.75, 0.25, 0.5]], "relaxed_in": "r²SCAN", "starting_structure": "a calculated one from the Alexandria database"}, "ground_state": {"method": "r²SCAN", "program": "dft", "energy_above_hull_meV_per_atom": 49, "magnetic_order": "none"}, "notes_on_the_results": {"notes": ["Holes, whose edge lies at Γ: 0.48 mₑ in the ab plane and 310 along c, with a harmonic mean of 0.72. Their density-of-states mass, with all bands and valleys, is 5.03 mₑ. Two bands meet at the edge, to within 5 meV.", "HSE06 puts the conduction bottom at Γ, so the electrons' masses may differ from these."]}, "run_times": {"this_property": ["r²SCAN single point with band energies, 2 runs (8 atoms, 64 k-points): 8 s (bands at 50 k-points) and 8 s (bands at 2 k-points) on 4 vCPUs (AMD EPYC).", "r²SCAN single point with band energies, 5 runs (8 atoms, 64 k-points): from 9 s (bands at 251 k-points) to 13 s (bands at 320 k-points) on 16 vCPUs (AMD EPYC), summing to 51 s.", "BoltzTraP2, band interpolation and Boltzmann transport (8 atoms, 6 bands, 782 irreducible k-points): 24 s on 4 vCPUs (AMD EPYC).", "Together these used 16 vCPU-minutes."]}}